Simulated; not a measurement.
{"formula": "BaGe(AsO4)2", "space_group": "C2/m", "property": "surface energy and band edges", "of": {"face": "(0 0 1)", "termination": "half a plane of Ba, with O at 0.83 Å beneath it as cut"}, "method": {"name": "r²SCAN on a slab, with HSE06 for the band edges that are marked so", "program": "dft", "known_error": "In our tests on ten faces, ionisation energies were on average 0.4 eV off in HSE06 and 0.8 in r²SCAN, and up to 1.1 and 1.7 too low (MgO), and seven faces' affinities 0.3 and 0.4 eV off on average, and up to 0.9 and 1.2; the surface energy is untested."}, "notes": ["The band edges are the crystal's own, and leave out the face's states in the gap.", "The cut leaves half of one plane on each side, and a face that ends in a whole plane can have very different values.", "The cut breaks 23.2 Ba–O (2.76 to 3.13 Å) bonds per nm², for the two new faces together.", "The slab is bare and stoichiometric. A learned potential (PET-OMat) chose its cut and starting positions, from which r²SCAN relaxed it, with its middle held. A reconstruction may have been missed.", "The remaining notes are on the crystal's structure and ground state.", "The gap in r²SCAN is typically 20 to 30% too narrow, by our tests."], "values": {"surface_energy_J_per_m2": 0.79, "ionisation_energy_eV": 4.48, "electron_affinity_eV": 0.63, "ionisation_energy_hse06_eV": 5.34, "electron_affinity_hse06_eV": 0.25, "filled_surface_states_above_valence_top_eV": 0.16, "tensile_surface_stress_averaged_over_directions_N_per_m": -0.4, "outer_atoms_move_out_from_slab_middle_A": {"Ba": -0.35}}, "structure": {"cell": {"a": 8.107, "b": 5.324, "c": 7.814, "beta": 94.98}, "sites": [["Ba", "2a", 0, 0, 0], ["Ge", "2c", 0, 0, 0.5], ["As", "4i", 0.3712, 0, 0.6936], ["O", "4i", 0.2284, 0, 0.5246], ["O", "4i", 0.3149, 0, 0.8929], ["O", "8j", 0.0047, 0.2426, 0.3223]], "relaxed_in": "r²SCAN", "starting_structure": "a calculated one from the Materials Project", "slab": {"atoms": 72, "thickness_A": 23.4, "surface_cell": {"a": 5.32, "b": 8.11, "gamma": 90.0}}}, "ground_state": {"method": "r²SCAN", "program": "dft", "energy_above_hull_meV_per_atom": 0, "magnetic_order": "none"}, "run_times": {"this_property": ["The learned potential PET-OMat, first guess at the structure, which DFT may not use (12 atoms): 9 s on 4 vCPUs (AMD EPYC).", "The learned potential PET-OMat, screening and relaxations of candidate slabs, 3 runs (at most 128 atoms): from 82 s (1 face) to 7.5 min (13 faces) on 16 vCPUs, summing to 12 min.", "r²SCAN relaxation in a fixed cell (48 atoms, 8 k-points, cell with vacuum, 5 steps): 4 s on one H100 GPU.", "r²SCAN relaxation in a fixed cell, 2 runs (cell with vacuum): 16 s (36 atoms, 12 k-points, 6 steps) and 22 s (48 atoms, 8 k-points, 7 steps) on 16 vCPUs (AMD EPYC).", "r²SCAN single point, 5 runs: from 8 s (12 atoms, 80 k-points) to 52 s (48 atoms, 10 k-points, cell with vacuum) on 4 vCPUs, summing to 2.8 min.", "r²SCAN single point (36 atoms, 12 k-points, cell with vacuum): 15 s on 16 vCPUs (AMD EPYC).", "r²SCAN relaxation in a fixed cell, 3 runs (cell with vacuum): from 74 s (72 atoms, 8 k-points, 8 steps) to 1.9 min (72 atoms, 8 k-points, 7 steps) on 16 vCPUs (Intel Xeon), summing to 4.7 min.", "r²SCAN single point, 4 runs (cell with vacuum): from 19 s (48 atoms, 6 k-points) to 70 s (72 atoms, 10 k-points) on 16 vCPUs (Intel Xeon), summing to 2.9 min.", "r²SCAN single point, 2 runs (6 k-points, cell with vacuum): 57 s (36 atoms) and 61 s (48 atoms) on 4 vCPUs (Intel Xeon).", "r²SCAN single point with band energies, 3 runs (bands at 22 k-points, cell with vacuum): from 75 s (60 atoms, 12 k-points) to 2.3 min (72 atoms, 10 k-points) on 16 vCPUs (Intel Xeon), summing to 5.5 min.", "r²SCAN single point with band energies, 2 runs (12 atoms, bands at 1 k-point): 11 s (30 k-points) and 13 s (48 k-points) on 4 vCPUs (Intel Xeon).", "HSE06 single point with band energies (12 atoms, 30 k-points, bands at 3 k-points): 7 s on 16 vCPUs (Intel Xeon).", "HSE06 single point, 3 runs (6 k-points, cell with vacuum): from 31 s (36 atoms) to 3.0 min (48 atoms) on 16 vCPUs, summing to 5.5 min.", "Together these used 8.7 vCPU-hours and 4 s of an H100.", "These runs were for 3 cuts of its faces together."]}}